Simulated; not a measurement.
{"fragment": "Ru(cyclo[C(CH(CH3)2)CHCHC(CH2)CHCH])(chd)", "formula": "RuC16H21", "abbreviations": {"chd": "1,3-cyclohexadiene, C6H8"}, "face": "Ru(0001)", "about": "Part of a network of reactions for the thermal atomic layer deposition of Ru on itself. The slab was cut from the crystal at rev-vdW-DF2's lattice (a = 2.711, c = 4.276 Å), and is 6.4 Å thick, with its lowest 50% of atoms held. In rev-vdW-DF2's tests of this slab with Cl, CO and an adatom, a finer k-mesh than the energies' moved an energy of adsorption by up to 0.01 eV (0.5%), a wider cell (where the site was the same) by 0.01 eV (0.6%), and more held layers by 0.07 eV (3.3%), where the percentages are of those energies' mean size.", "method": "Plane-wave PAW DFT. rev-vdW-DF2 made the structures and vibrations, from starts that learned potentials proposed, and r²SCAN+rVV10, optB88-vdW and RPBE are single points on those structures. optB88-vdW is close kin to rev-vdW-DF2, so their agreement shows little, and RPBE has no dispersion, so it binds large fragments too weakly. A star marks what is adsorbed. Each fragment is alone in its cell on a clean face, where a film that grows is crowded and rough. Energies are electronic, with no zero-point energy unless they say so. The slab is Ru100, with its lowest 50 atoms held, in a cell of 1.59 nm² by 25 Å, with a dipole correction. Its k-mesh is 2×2 shifted for structures and 3×3 shifted for energies, which are extrapolated from a Gaussian smearing of 0.2 eV. Each energy had a search for lower electronic states. rev-vdW-DF2's also tested for a magnet, and the other methods have spin only where it found one. Free molecules and solids were relaxed in rev-vdW-DF2 too, in cells and meshes of their own, and each method has one cutoff for them and the slab. Atoms count as bonded within 1.22 times the sum of their covalent radii plus 0.1 Å, and hollows of different stacking aren't told apart. Wavenumbers are with the slab held still, so by the reduced mass the stretch of a bond to one of its atoms is too low, by up to about half where that atom is much the lighter.", "search": "The learned potential PET-MAD relaxed 112 starts, which were made by docking it at random sites. It then tried 96 changes to the lowest. Another learned potential relaxed 144 more starts. DFT relaxed 4 of the proposed structures.", "known_errors": ["Against 9 binding energies of H, O and small molecules on Ru, Rh and Ir, derived from measurements, the mean absolute error was 0.33 eV (29% of the mean size) in rev-vdW-DF2, 0.49 (43%) in r²SCAN+rVV10, 0.33 (29%) in optB88-vdW and 0.29 (25%) in RPBE. In rev-vdW-DF2, all of them were too strong. RPBE's error is mostly that of NH₃ and two alkanes, which it binds too weakly or not at all. In rev-vdW-DF2, 7 differences between them of over 0.2 eV (0.61 on average) were 25% off, and 100% had the right sign. So rev-vdW-DF2 missed our pass mark (0.2 eV and 25%, with differences under 50% off and 85% right in sign). Trends between faces are barely tested. No measured case had a halogen, a precursor or a large ligand, or was on Mo or a compound.", "In all 26 whole reactions that were checked against tabulated enthalpies (of metal halides, carbonyls and RuO₄), all four methods put the way from the gaseous precursor to the film too far uphill, by a mean 1.6 to 1.9 eV a molecule (47% to 57% of the mean size). Their spread doesn't show this error, and how it's shared among the steps is unknown.", "A random 75 early fragments were searched again, about three times as hard and from another seed. In rev-vdW-DF2 that found a state over 0.1 eV lower (3% of a mean formation energy) in 6 of them, by at most 0.8 eV. The larger ones among them had had about 50 to 65 starts on PET-MAD, where later ones have 112."], "first_starts_that_became_something_else_on_PET-MAD": {"Ru(cyclo[C(CH(CH3)2)CHCHC(CH2)CHCH])(cyclo[CCHCH2CH2CHCH])* + H*": 3, "RuH(cyclo[C(CH(CH3)2)CHCHC(CH2)CHCH])(cyclo[CCHCH2CH2CHCH])*": 3, "Ru(cyclo[C(CH(CH3)2)CHCC(CH2)CHCH])(chd)* + H*": 3, "Ru([CH3][CH]([CH3])[C]12[CH][CH][C]([CH][CH]1)[CH2]2)(chd)*": 1, "others": 7}, "formation_energy_eV": {"reaction": "Ru(solid) + 16 CH4(g) → Ru(cyclo[C(CH(CH3)2)CHCHC(CH2)CHCH])(chd)* + 21.5 H2(g)", "rev-vdW-DF2": 11.84, "r²SCAN+rVV10": 13.11, "optB88-vdW": 12.01, "RPBE": 18.09, "range": "6.25 eV, 45% of their mean size (1.27 eV without RPBE)", "signs": "agree"}, "in_rev-vdW-DF2": {"bonded": "Ru to 4 Ru; C to 1 Ru (×7); H to 1 Ru; C to 2 Ru", "bonds_to_the_slab_Å": {"Ru1–Ru(s)": [2.31, 2.48, 2.7, 3.13], "C2–Ru(s)": [2.3], "C6–Ru(s)": [2.15], "C8–Ru(s)": [2.5], "C10–Ru(s)": [2.17], "C21–Ru(s)": [2.46], "C23–Ru(s)": [2.13], "C25–Ru(s)": [2.17], "H35–Ru(s)": [1.99], "C37–Ru(s)": [2.25, 2.51]}, "own_bonds_Å": {"Ru1–C2": 2.3, "C2–C5": 1.46, "C5–C6": 1.46, "C6–C8": 1.45, "C8–C10": 1.44, "C10–C11": 1.53, "C11–C13": 1.52, "C11–C17": 1.54, "C10–C21": 1.46, "C5–C23": 1.45, "C21–C23": 1.45, "Ru1–C27": 2.23, "C25–C27": 1.46, "Ru1–C29": 2.16, "C27–C29": 1.43, "C29–C31": 1.51, "C31–C34": 1.54, "C25–C37": 1.45, "C34–C37": 1.52}, "bader_charge_e": -0.74, "bader_charges_e": {"Ru1": 0.27, "C2": -0.26, "C5": -0.05, "C6": -0.12, "C8": -0.12, "C10": -0.09, "C11": 0.08, "C13": 0.01, "C17": 0.02, "C21": -0.14, "C23": -0.12, "C25": -0.11, "C27": -0.11, "C29": -0.14, "C31": 0.06, "C34": 0.03, "C37": -0.18}, "work_function_eV": {"clean": 5.29, "with_it": 3.83}, "d_band_centre_of_the_bonded_atoms_when_clean_eV": -1.46, "largest_move_of_a_slab_atom_Å": 0.22, "wavenumbers_cm-1": "55 66 78 79 97 107 112 127 154 161 177 184 201 209 217 227 249 272 293 316 320 337 358 370 395 404 438 486 503 503 521 536 556 572 652 671 677 696 741 752 769 779 779 808 833 850 854 858 880 897 901 929 932 935 956 959 968 1007 1018 1051 1058 1082 1089 1097 1102 1115 1153 1169 1180 1209 1218 1250 1265 1271 1293 1295 1306 1321 1331 1337 1358 1362 1365 1368 1381 1385 1399 1409 1412 1424 1426 1443 1445 2441 2669 2772 2794 2823 2872 2915 2934 2945 2948 2957 2974 2975 2992 2996 2999 3010 3012 3031 3032 3033", "poses_and_their_eV_above_it_on_the_structures_mesh": [["Ru to 4 Ru; C to 1 Ru (×7); H to 1 Ru; C to 2 Ru", 0.0], ["Ru to 4 Ru; C to 1 Ru (×8); C to 3 Ru; H to 1 Ru", 0.11], ["Ru to 4 Ru; C to 1 Ru (×6); C to 2 Ru (×2); H to 1 Ru", 0.22], ["Ru to 4 Ru; C to 1 Ru (×6); H to 1 Ru (×2); C to 2 Ru", 0.48]], "structure_Å": "Ru1 0.00 0.00 1.85; C2 1.84 -1.25 2.42; H3 1.14 -1.95 2.91; H4 1.99 -0.31 3.00; C5 3.12 -1.90 2.15; C6 3.20 -3.35 2.14; H7 2.36 -3.91 2.58; C8 4.50 -4.01 2.14; H9 4.50 -5.06 2.44; C10 5.74 -3.28 2.22; C11 6.92 -3.78 3.06; H12 7.85 -3.44 2.55; C13 6.99 -5.29 3.21; H14 6.19 -5.68 3.86; H15 6.90 -5.82 2.23; H16 7.96 -5.59 3.64; C17 6.89 -3.13 4.46; H18 6.93 -2.04 4.41; H19 5.96 -3.41 4.99; H20 7.74 -3.48 5.06; C21 5.63 -1.84 2.03; H22 6.52 -1.25 2.30; C23 4.36 -1.14 2.14; H24 4.35 -0.13 2.55; C25 -2.95 1.06 2.30; H26 -3.98 0.73 2.43; C27 -1.92 0.25 2.95; H28 -2.21 -0.78 3.20; C29 -0.83 0.87 3.64; H30 -0.40 0.32 4.49; C31 -0.85 2.37 3.82; H32 0.17 2.76 4.00; H33 -1.43 2.58 4.74; C34 -1.50 3.15 2.67; H35 -0.64 3.34 1.95; H36 -1.80 4.16 3.01; C37 -2.70 2.46 2.05; H38 -3.64 3.08 2.11; Ru(s) -1.12 -1.24 0.02; Ru(s) -2.39 1.21 0.22; Ru(s) 1.72 -1.16 0.13; Ru(s) 0.40 1.34 0.01; Ru(s) 3.05 -3.51 0.00; Ru(s) 5.80 -3.52 0.07; Ru(s) 4.44 -1.09 0.01; Ru(s) -0.97 3.58 0.00; Ru(s) -3.71 3.55 0.03"}, "notes_on_the_results": {"doubts": ["It has a ring that lies on the slab, and holds its Ru by only one carbon, so it's well on the way to splitting."]}, "run_times": ["a search for a fragment's poses with the learned potential PET-MAD (138 atoms): 2,082 s on 16 vCPUs (AMD EPYC).", "relaxations with a learned potential, and not DFT (138 atoms): 50 s on one shared H100.", "rev-vdW-DF2 relaxation of a slab, 5 runs (100 to 138 atoms): 82 to 685 s each on 16 vCPUs (AMD EPYC).", "rev-vdW-DF2 single point on a slab, with a search for lower electronic states, 3 runs (100 to 138 atoms): 47 to 1,022 s each on 16 vCPUs (AMD EPYC).", "r²SCAN+rVV10 single point on a slab, with a search for lower electronic states, 2 runs (100 to 138 atoms): 266 to 532 s each on 16 vCPUs (AMD EPYC).", "optB88-vdW single point on a slab, with a search for lower electronic states, 2 runs (100 to 138 atoms): 78 to 180 s each on 16 vCPUs (AMD EPYC).", "RPBE single point on a slab, with a search for lower electronic states, 2 runs (100 to 138 atoms): 54 to 146 s each on 16 vCPUs (AMD EPYC).", "rev-vdW-DF2 force constants of an adsorbate by finite differences in the DFT code, 7 runs (138 atoms): 1,266 to 1,854 s each on 16 vCPUs (AMD EPYC)."]}